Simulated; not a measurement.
{"formula": "Sr2CdAs2", "space_group": "Cmc2_1", "property": "Seebeck coefficient against doping and temperature", "of": {"carriers": "electrons"}, "method": {"name": "Boltzmann equation at a constant relaxation time, on HSE06's bands with spin–orbit coupling, as our own script fitted them to its levels and r²SCAN's", "program": "The DFT code and BoltzTraP2 26.3.1", "known_error": "In our tests on 16 doped crystals with gaps under 1 eV in r²SCAN, it missed 66 measured coefficients by 20 μV/K in the median, and nine in ten by under 70. Our checks add no k-points between the lines that a note describes, so a value can occasionally be off by several times what they show, above all where many bands cross near an edge, as in a supercell."}, "notes": ["Each mass is that of one parabolic band with as many electrons and the same conductivity or Seebeck coefficient.", "The values without an axis are for grains of all orientations side by side.", "While one sign of carrier conducts, the coefficient depends on how the relaxation time changes with energy, and not on its length. The second set of values has scattering in proportion to the density of states, which in doped crystals missed measurements by more, nearly always falling short, and sometimes had the wrong sign.", "Doping only moves the Fermi level in the static crystal's bands, which is crude at 10²¹ per cm³. Phonon drag and polarons are left out, and whether the crystal can be so doped or so heated isn't calculated."], "caution": "Some of these results are doubtful; see the notes after them.", "structure": {"cell": {"a": 4.446, "b": 16.887, "c": 7.595}, "sites": [["Sr", "4a", 0, 0.0344, 0], ["Sr", "4a", 0, 0.203, 0.3416], ["Cd", "4a", 0, 0.4044, 0.1565], ["As", "4a", 0, 0.1752, 0.7485], ["As", "4a", 0, 0.437, 0.7938]], "relaxed_in": "r²SCAN+rVV10", "starting_structure": "a measured one from the Crystallography Open Database"}, "values": {"net_doping_per_cm3": [1e+18, 1e+19, 1e+20, 1e+21], "seebeck_coefficient_microvolt_per_K": {"300 K": [-239, -86, -27, null], "600 K": [-331, -153, -61, null], "900 K": [-394, -209, -97, null]}, "seebeck_coefficient_with_scattering_by_density_of_states_microvolt_per_K": {"300 K": [-189, -48, 8, null], "600 K": [-272, -97, 10, null], "900 K": [-324, -138, -1, null]}, "seebeck_coefficient_by_axis_microvolt_per_K": {"a": {"300 K": [-238, -84, -36, null], "600 K": [-331, -154, -88, null], "900 K": [-404, -222, -138, null]}, "b": {"300 K": [-238, -85, -17, null], "600 K": [-328, -150, -35, null], "900 K": [-384, -197, -60, null]}, "c": {"300 K": [-241, -87, -30, null], "600 K": [-334, -156, -60, null], "900 K": [-396, -211, -88, null]}}, "conductivity_over_relaxation_time_1e18_per_ohm_m_s": {"300 K": [0.2, 1.8, 11, null], "600 K": [0.18, 1.6, 11, null], "900 K": [0.16, 1.5, 9.9, null]}, "conductivity_over_relaxation_time_by_axis_1e18_per_ohm_m_s": {"a": {"300 K": [0.16, 1.5, 9.9, null], "600 K": [0.15, 1.3, 10, null], "900 K": [0.13, 1.2, 10, null]}, "b": {"300 K": [0.22, 1.9, 11, null], "600 K": [0.19, 1.8, 9.9, null], "900 K": [0.17, 1.5, 8.7, null]}, "c": {"300 K": [0.21, 1.9, 13, null], "600 K": [0.19, 1.8, 12, null], "900 K": [0.17, 1.6, 11, null]}}, "undoped_seebeck_coefficient_microvolt_per_K": {"600 K": -605, "900 K": -427}, "undoped_seebeck_coefficient_with_scattering_by_density_of_states_microvolt_per_K": {"600 K": -988, "900 K": -669}, "undoped_seebeck_coefficient_by_axis_microvolt_per_K": {"a": {"600 K": -251, "900 K": -208}, "b": {"600 K": -717, "900 K": -491}, "c": {"600 K": -866, "900 K": -584}}, "undoped_conductivity_over_relaxation_time_1e18_per_ohm_m_s": {"600 K": 2.6e-05, "900 K": 0.0024}, "undoped_conductivity_over_relaxation_time_by_axis_1e18_per_ohm_m_s": {"a": {"600 K": 2.7e-05, "900 K": 0.0024}, "b": {"600 K": 2.8e-05, "900 K": 0.0024}, "c": {"600 K": 2.5e-05, "900 K": 0.0023}}, "undoped_carriers_of_each_sign_per_cm3": {"600 K": 120000000000000.0, "900 K": 1.2e+16}, "fermi_level_above_the_conduction_band_bottom_eV": {"300 K": [0.0, 0.11, 0.42, null], "600 K": [-0.06, 0.09, 0.4, null], "900 K": [-0.16, 0.05, 0.36, null]}, "conductivity_mass_in_electron_masses": {"300 K": [0.14, 0.16, 0.25, null], "600 K": [0.16, 0.17, 0.26, null], "900 K": [0.18, 0.19, 0.29, null]}, "seebeck_mass_in_electron_masses": {"300 K": [0.13, 0.14, 0.2, null], "600 K": [0.14, 0.15, 0.22, null], "900 K": [0.15, 0.16, 0.25, null]}, "highest_power_factor_over_relaxation_time_1e10_W_per_m_K2_s": {"300 K": 1.4, "600 K": 5.5, "900 K": 12}, "doping_at_that_power_factor_per_cm3": {"300 K": 4e+18, "600 K": 2e+20, "900 K": 2e+20}, "seebeck_coefficient_at_that_power_factor_microvolt_per_K": {"300 K": -136, "600 K": -59, "900 K": -84}, "with_a_coefficient_of_at_least_100_microvolt_per_K": {"highest_power_factor_over_relaxation_time_1e10_W_per_m_K2_s": {"600 K": 3.9, "900 K": 8.8}, "doping_at_that_power_factor_per_cm3": {"600 K": 1e+19, "900 K": 8e+19}, "seebeck_coefficient_at_that_power_factor_microvolt_per_K": {"600 K": -134, "900 K": -101}}, "gap_of_these_bands_eV": 1.19}, "ground_state": {"method": "r²SCAN+rVV10", "program": "dft", "energy_above_hull_meV_per_atom": 0, "magnetic_order": "none"}, "notes_on_the_results": {"notes": ["The bands are r²SCAN's, corrected by a fit to HSE06's own levels at 42 k-points. Near the edges the fit misses a point that is left out of it by about 5 meV, on average.", "The bands have a gap of 1.19 eV, against a gap of 0.97 eV in r²SCAN with spin–orbit coupling.", "Within 0.3 eV of their bottom, the conduction bands have minima at Γ (one valley).", "The sums count the calculated bands' states within 1.2 eV of the band edges, with BoltzTraP2's limit on the Fermi function's argument (fd._FD_XMAX) set to 60. For the second set, our script finds the mean squared velocity at each energy in bins of 0.005 meV, on up to eight randomly shifted k-meshes.", "BoltzTraP2 interpolated the bands from 298 k-points that symmetry leaves distinct, and misses further points near the edges by about 3 meV. The crystal's lattice planes lie up to 8.4 Å apart, so each k-point near a band edge was put on a line of 16 across the zone, at right angles to those planes. As a check, the sums were repeated with lines of half as many, and with a Fourier series that is smoother from one line to the next, each time with other random shifts. That changes the given tables of Seebeck coefficients and conductivities by 1% or less, with a coefficient's size taken as at least 86 μV/K and at most 500.", "The undoped values hang on the gap, and the coefficient above all on the assumption that electrons and holes have the same relaxation time. At 600 and 900 K they hold only for a perfect crystal, since a real one's defects can outnumber so few carriers. At 300 K so few carriers cross the gap that they aren't given.", "A null Seebeck coefficient at one doping is where the Fermi level would lie over 0.5 eV beyond the gap, which wasn't calculated.", "The highest power factor is sought among the dopings of 10¹⁷ to 10²¹ per cm³ that give the coefficient the carriers' own sign, and leave the Fermi level within 0.5 eV of the gap. At 600 and 900 K it is still rising at one of those limits. At 600 and 900 K its coefficient is under 100 μV/K in size, so the carriers' own conduction of heat would leave a poor thermoelectric.", "The remaining notes are on the crystal's structure and ground state.", "At its size, the gap in r²SCAN+rVV10 is typically 20 to 40% too narrow, by our tests, and can be under half the real one."]}, "run_times": {"this_property": ["r²SCAN single point, 2 runs (10 atoms): 18 s (45 k-points) and 40 s (160 k-points) on 4 vCPUs (Intel Xeon).", "r²SCAN single point with band energies, 2 runs (10 atoms, 45 k-points): 19 s (bands at 4 k-points) and 31 s (bands at 62 k-points) on 4 vCPUs.", "r²SCAN+SOC single point with band energies, 6 runs (10 atoms, 45 k-points): from 8 s (bands at 4 k-points) to 31 s (bands at 37 k-points) on 16 vCPUs, summing to 2.0 min.", "Gaussian-process model of a hybrid's correction to the bands, 3 runs: 2 s each on 4 vCPUs (AMD EPYC), summing to 6 s.", "HSE06+SOC single point with band energies, 5 runs (10 atoms, 36 k-points, bands at 6 k-points, light settings): 88 s to 5.0 min each on 32 vCPUs, summing to 14 min.", "r²SCAN+SOC single point with band energies, 2 runs (10 atoms, 45 k-points, bands at 100 k-points): 2.3 to 2.4 min each on 16 vCPUs (Intel Xeon).", "BoltzTraP2, band interpolation and Boltzmann transport, 3 runs (10 atoms, 18 bands): from 25 s to 41 s (both of those: 298 irreducible k-points) on 4 vCPUs (AMD EPYC), summing to 97 s.", "BoltzTraP2, band interpolation and search for valleys (10 atoms, 18 bands, 104 irreducible k-points): 10 s on 4 vCPUs (AMD EPYC).", "Together these used 9.5 vCPU-hours."]}}